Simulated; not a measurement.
{"formula": "Sc2FePdC", "space_group": "P4/mmm", "property": "orbital make-up of the electronic states", "method": {"name": "r²SCAN, with Löwdin's projections of the states", "program": "our DFT code", "known_error": "In our tests on 61 crystals, our DFT code and VASP agreed within 0.05 eV on a centre and 1 point on a share nine times in ten, but another choice of orbitals often changes a share by 10 to 60% of itself, and typically moves a centre by 0.1 eV, or by 0.3 for an early metal's d and 0.7 for a metal's p."}, "notes": ["Our DFT code projects the states on free atoms' orbitals, made orthogonal by Löwdin's method, and our own script averages over energy, so counts and shares are approximate.", "A shell's centre is the mean energy of the middle 80% of its filled states, over all its element's atoms, and its marks are the means around their 10% and 90% points. Its count includes its share of the bonds, so a formally empty shell has one too.", "Energies are from the Fermi level, and states are counted down to −12 eV, or −17 for Sc 3d and C 2p. A shell may have gaps between its marks, so its centre is a mean and needn't be a level. Weight in a distant band can pull a mark far out, and the centre too.", "Densities of states are of both spins, and are converged to about 5%, except beside narrow peaks and in dips. Those at the Fermi level are averaged over about 0.1 eV, so beside a steep edge they take in its tail.", "The rest of the states lies in shells that aren't named, such as most elements' outer s, or in no orbital, as between the atoms. Most metals' empty p shells aren't projected on, so their neighbours' counts and shares take in part of that weight.", "The d shell of Sc is wide enough to take in part of the neighbours' states, so its weight in the filled states and at the Fermi level can be too high.", "The remaining notes are on the crystal's structure and ground state.", "r²SCAN puts the magnetic metals Cr, Fe and Co too low in energy beside many of their compounds, so one that has been made can seem unstable, most of all where that element is among its competing phases.", "r²SCAN can give a metal moments that are too large, or that the real one lacks, and can choose the wrong order."], "values": {"filled_shells": {"Sc 3d": {"electrons_per_atom": 1.8, "centre_eV": -2.22, "lower_mark_eV": -5.7, "upper_mark_eV": -0.2}, "Fe 3d": {"electrons_per_atom": 6.7, "centre_eV": -2.31, "lower_mark_eV": -4.7, "upper_mark_eV": -0.5}, "Pd 4d": {"electrons_per_atom": 9.3, "centre_eV": -3.12, "lower_mark_eV": -3.7, "upper_mark_eV": -2.1}, "C 2p": {"electrons_per_atom": 3.6, "centre_eV": -3.42, "lower_mark_eV": -5.3, "upper_mark_eV": -1.3}}, "states_at_the_fermi_level_per_eV_per_atom": 0.67, "mean_states_per_eV_per_atom_in_ranges_from_the_fermi_level": {"−1.5 to 0 eV": 0.65, "−0.3 to 0 eV": 0.61, "0 to 0.3 eV": 0.46, "0 to 1.5 eV": 0.56}, "shares_at_the_fermi_level_percent": {"Sc 3d": 47, "Fe 3d": 22, "Pd 4d": 6, "C 2p": 4, "the rest": 22}, "states_at_the_fermi_level_per_eV_per_atom_of_its_element": {"Sc 3d": 0.78, "Fe 3d": 0.73, "Pd 4d": 0.19, "C 2p": 0.13}}, "structure": {"cell": {"a": 4.561, "c": 3.651}, "sites": [["Sc", "2e", 0, 0.5, 0.5], ["Fe", "1a", 0, 0, 0], ["Pd", "1c", 0.5, 0.5, 0], ["C", "1b", 0, 0, 0.5]], "relaxed_in": "r²SCAN", "starting_structure": "a calculated one from the Alexandria database"}, "ground_state": {"method": "r²SCAN", "program": "our DFT code", "energy_above_hull_meV_per_atom": 50, "magnetic_order": "antiferromagnetic"}, "notes_on_the_results": {"notes": ["Within 1.5 eV of the Fermi level the density of states, per eV and atom and averaged over about 0.1 eV, is highest (1.08) at −0.55 eV. Within 1.5 eV of the Fermi level it is lowest (0.36) at +0.30 eV."]}, "run_times": {"this_property": ["Our DFT code, r²SCAN single point with density of states (10 atoms, 320 k-points, 2,025-point k-mesh for the density of states, spin-polarised): 29 s on 16 vCPUs (AMD EPYC)."]}}